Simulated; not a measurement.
{"formula": "RbGdCu2P2", "space_group": "P-3m1", "property": "band gap", "method": {"name": "HSE06, without phonons or spin–orbit coupling", "program": "dft", "known_error": "In our tests HSE06 closed several narrow gaps, of up to 0.3 eV, and an optical one of 0.75 eV. A zero can also be false where the real crystal has a lower symmetry."}, "notes": ["The run keeps the crystal's symmetry, so it could miss a gap that needs orbitals or charges to order.", "The remaining notes are on the crystal's structure and ground state.", "r²SCAN can choose the wrong magnetic order in a metal."], "caution": "The crystal's structure or ground state is in some doubt; see the notes after the results.", "structure": {"cell": {"a": 4.023, "c": 9.067}, "sites": [["Rb", "1a", 0, 0, 0], ["Gd", "1b", 0, 0, 0.5], ["Cu", "2d", "1/3", "2/3", 0.29], ["P", "2d", "1/3", "2/3", 0.7004]], "relaxed_in": "r²SCAN", "starting_structure": "a calculated one from the Alexandria database"}, "values": {"band_gap_eV": 0.0}, "ground_state": {"method": "r²SCAN", "program": "dft", "energy_above_hull_meV_per_atom": 0, "band_gap_eV": 0.0, "magnetic_order": "antiferromagnetic", "kind_of_order_is_decided_in_this_method": false}, "notes_on_the_results": {"notes": ["The valence and conduction bands overlap, by at least 0.42 eV.", "The remaining notes are on the crystal's structure and ground state.", "The magnetic order is undecided, since the lowest states are too close to rank with confidence."]}, "run_times": {"this_property": ["HSE06 single point with band energies (12 atoms, 98 k-points, bands at 2 k-points, spin-polarised): 1.9 min on 16 vCPUs (Intel Xeon).", "HSE06 single point with band energies (12 atoms, 98 k-points, bands at 2 k-points, spin-polarised): 66 s on 32 vCPUs (Intel Xeon).", "PBEsol+U single point, 2 runs (12 atoms, 16 k-points, spin-polarised): 5 to 7 s each on 4 vCPUs (Intel Xeon).", "PBEsol+U search for the lowest filling of the orbitals (12 atoms, 16 k-points, spin-polarised, light settings): 12 s on 4 vCPUs (Intel Xeon).", "Together these used 67 vCPU-minutes."]}}